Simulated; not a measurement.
{"formula": "Fe6Ga2C", "space_group": "P4/mmm", "property": "Bader charges", "method": {"name": "r²SCAN, with Bader's analysis of the density", "program": "our DFT code", "known_error": "In our tests on over 100 crystals, our DFT code's and VASP's mean charges of an element differed by 0.01 e in the median, and by about 0.3 e at most, in perchlorates, where our DFT code's match a calculation with all the electrons."}, "notes": ["Sites are numbered by element in the order of the structure's list, and are given only where an element's atoms differ by 0.05 e or more.", "A Bader charge is not an oxidation state: in a salt it's usually smaller, and in an alloy it also counts how the atoms share the space.", "Our own script averages the atoms' charges, and gives any maximum of the density on a bond between two like atoms of a non-metal or metalloid to those atoms.", "Electrons between the atoms, as in an electride, count as an atom's unless the density has a maximum there.", "The remaining notes are on the crystal's structure and ground state.", "r²SCAN puts the magnetic metals Cr, Fe and Co too low in energy beside many of their compounds, so one that has been made can seem unstable, most of all where that element is among its competing phases.", "r²SCAN can give a metal moments that are too large, or that the real one lacks, and can choose the wrong order."], "caution": "The crystal's structure or ground state is in some doubt; see the notes after the results.", "structure": {"cell": {"a": 3.861, "c": 7.021}, "sites": [["Fe", "2e", 0, 0.5, 0.5], ["Fe", "2f", 0, 0.5, 0], ["Fe", "2g", 0, 0, 0.2769], ["Ga", "2h", 0.5, 0.5, 0.2541], ["C", "1a", 0, 0, 0]], "relaxed_in": "r²SCAN", "starting_structure": "a calculated one from the Materials Project"}, "values": {"mean_charges_e": {"Fe": 0.25, "Ga": -0.04, "C": -1.43}, "charges_of_unlike_sites_e": {"Fe1": 0.04, "Fe2": 0.48, "Fe3": 0.23}, "mean_basin_volumes_Å3": {"Fe": 11.3, "Ga": 13.9, "C": 9.0}}, "ground_state": {"method": "r²SCAN", "program": "our DFT code", "energy_above_hull_meV_per_atom": 105, "magnetic_order": "ferrimagnetic"}, "notes_on_the_results": {"notes": ["The remaining notes are on the crystal's structure and ground state.", "Against the structure on which the magnetic orders were first compared, the lowest one's relaxation strains the crystal by up to 3.4%."]}, "run_times": {"this_property": ["Our DFT code, r²SCAN single point with Bader charges (9 atoms, 810 k-points, spin-polarised): 79 s on 4 vCPUs (AMD EPYC)."]}}